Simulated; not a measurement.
{"formula": "Nb6AlSb", "space_group": "Pm-3", "property": "relaxed structure and formation energy", "method": {"name": "r²SCAN", "program": "dft", "known_error": "On alloys and other crystals with few anions or none in our tests, it missed measured formation enthalpies by 0.05 eV per atom and volumes by 1.5% on average. Its competing phases and elements may have used any of our builds. Put on one zero, their energies agreed within 0.13 meV per atom in nine of ten, but about one magnetic run in fifty ended in another state."}, "notes": ["A learned potential took the relaxation's first steps, and DFT finished it. No distortion of lower symmetry was looked for, except any that an order of spins or orbitals brings, so the crystal may be unstable against one.", "The values with spin–orbit coupling rest on a further run, with no atom moved and the spins started along c. All the others leave it out.", "The hull is built from a list of measured and predicted phases of these elements, in the same method. Most of those were relaxed by a learned potential and then loosely by DFT, which in a few left the potential's cell as it was.", "In our tests the cohesive energies of 22 transition metals missed by 0.4 eV per atom on average, and a compound carries its elements' errors in proportion.", "The states at the Fermi level are averaged over about 0.1 eV.", "The formation energy is relative to bcc Nb, fcc Al and rhombohedral Sb.", "Our list of phases has no other structure of this formula, so none was compared.", "The relaxed crystal is itself among the listed phases, one from the Materials Project."], "caution": "Some of these results are doubtful; see the notes after them.", "values": {"formation_energy_eV_per_atom": -0.286, "energy_above_hull_meV_per_atom": 27, "cohesive_energy_eV_per_atom": 5.88, "band_gap_eV": 0.0, "states_at_fermi_level_per_eV_per_atom": 1.13, "unenhanced_sommerfeld_coefficient_mJ_per_K2_per_mol_of_atoms": 2.66, "density_g_per_cm3": 8.16, "volume_Å3_per_atom": 17.95, "magnetic_order": "ferromagnetic", "kind_of_order_is_decided_in_this_method": false, "net_moment_μB_per_formula_unit": 1.27, "formation_energy_with_spin_orbit_eV_per_atom": -0.286, "band_gap_with_spin_orbit_eV": 0.0, "dimensions_of_bonding": 3, "is_polar": false, "nearest_neighbours_Å": {"Nb–Nb": 2.55, "Nb–Al": 2.91, "Nb–Sb": 2.94}, "neighbours": {"Nb": "10 Nb (1 at 2.55, 1 at 2.69 and 8 at 3.21 Å), 2 Al at 2.91 Å and 2 Sb at 2.94 Å", "Al": "12 Nb at 2.91 Å [distorted icosahedron]", "Sb": "12 Nb at 2.94 Å [icosahedron]"}, "lowest_mixture_of_other_formulas": [{"formula": "Nb3Sb", "space_group": "Pm-3n", "share_of_atoms": 0.5, "formation_energy_eV_per_atom": -0.364, "structure_is_from": "the Materials Project"}, {"formula": "Nb2Al", "space_group": "P4_2/mnm", "share_of_atoms": 0.375, "formation_energy_eV_per_atom": -0.349, "structure_is_from": "the Materials Project"}, {"formula": "Nb", "share_of_atoms": 0.125}], "energy_above_that_mixture_meV_per_atom": 27}, "structure": {"cell": {"a": 5.237}, "sites": [["Nb", "6f", 0.2432, 0, 0.5], ["Al", "1a", 0, 0, 0], ["Sb", "1b", 0.5, 0.5, 0.5]], "relaxed_in": "r²SCAN", "before_relaxation": {"source": "a calculated one from the Materials Project", "space_group": "Pm-3", "cell": {"a": 5.264}, "sites": [["Nb", "6f", 0.2503, 0, 0.5], ["Al", "1a", 0, 0, 0], ["Sb", "1b", 0.5, 0.5, 0.5]]}}, "notes_on_the_results": {"notes": ["The magnetic order is undecided, since the lowest states are too close to rank with confidence. DFT often gives a metal weak moments that the real one lacks, so this one's may not be real.", "Its states at the Fermi level have no value with spin–orbit coupling, since the ground state and the further runs with it and without it don't all have the same net moment, which may or may not be the coupling's doing."]}, "run_times": {"relaxation_and_ground_state": ["The learned potential PET-MAD, first guess at the structure, which DFT may not use (8 atoms): 15 s on 4 vCPUs (Intel Xeon).", "r²SCAN single point, 9 runs: from 6 s (8 atoms, 54 k-points, spin-polarised) to 45 s (8 atoms, 250 k-points, spin-polarised, light settings) on 4 vCPUs, summing to 2.2 min.", "r²SCAN single point (16 atoms, 5×5×5 k-mesh, spin-polarised, light settings): 5 s on 16 vCPUs (AMD EPYC).", "r²SCAN single point (8 atoms, 686 k-points, spin-polarised): 3 s on one H100 GPU.", "r²SCAN relaxation (8 atoms, 250 k-points, 5 steps): 9 s on 4 vCPUs (Intel Xeon 6975P-C).", "r²SCAN single point with band energies (8 atoms, 686 k-points, bands at 100 k-points, spin-polarised): 22 s on 4 vCPUs (Intel Xeon 6975P-C).", "r²SCAN single point with density of states, 2 runs (8 atoms, 128 k-points, 1,024-point k-mesh for the density of states, spin-polarised): 14 to 23 s each on 4 vCPUs (Intel Xeon).", "r²SCAN+SOC single point with density of states (8 atoms, 128 k-points, 1,024-point k-mesh for the density of states): 4.0 min on 4 vCPUs (AMD EPYC).", "Together these used 32 vCPU-minutes and 3 s of an H100."]}}